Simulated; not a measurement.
{"material": "Pm-3m YAg(110) on P6₃/mcm Zr₅Al₃C(10-10)", "family": "joints between two conductors", "design": {"substrate": "Zr5Al3C", "film": "YAg", "fit": 1}, "method": "One abrupt interface between two stoichiometric slabs in vacuum, at 0 K, with the film strained to the substrate. Indices are on the axes of each space group's standard setting. Each crystal was relaxed beforehand in r²SCAN+rVV10 in VASP. The learned potential PET-MAD ranked its faces and endings, and with D3 chose the arrangement, and but for magnetic metals and some other magnets set the film's thinning and inner displacements and each slab's far face, which DFT holds as they are. r²SCAN+rVV10 in our DFT code (PAW, 480 eV, dipole correction) relaxed up to 6 Å on each side of the interface, and the same atoms of each slab alone, for up to three pairs of endings. The values are those of the pair with the highest work of separation less the cost of its two cuts, which is the potential's less what the bare slabs gain in DFT.", "check_against_measurements": {"summary": "The works were compared with published values for 30 pairs. The 6 pairs of solid elements, whose values rest on estimated surface energies, were 0.27 J/m² off (root mean square), but the 24 of a metal on a carbide, nitride or boride, mostly measured as liquid drops and then raised by 28% (the median by which the solid metals' calculated surface energies exceed their liquids' measured surface tensions), were 1.3 J/m² too high on average, and their differences hardly beat predicting none (1.15 against 1.26 J/m²). The work functions of 41 faces, nearly all of elements, were 0.31 eV off, and 0.11 eV too low on average. Works between other compounds, and the distance, are unchecked. About a fifth of the library was added after this comparison: most of its magnets, ordered alloys and semimetals, every crystal of over 24 atoms, and those with Pr, Nd or a noble gas.", "properties": {"work of separation": {"bar": "missed, with an error in a change of 1.18 J/m², against a bar of 0.45 and 1.44 for predicting no change", "least_change_taken_as_resolved": "1.45 J/m²"}, "contact potential": {"bar": "missed, with an error in a change of 0.41 eV, against a bar of 0.30 and 0.82 for predicting no change", "least_change_taken_as_resolved": "0.45 eV"}}}, "warnings": ["Nothing tests how far the two crystals would react in time, or whether this interface could be grown. Other faces, endings or oxygen contents can give very different values."], "substrate": {"formula": "Zr5Al3C", "space_group": "P6_3/mcm", "lattice_lengths_A": [8.297, 8.297, 5.617], "face": "(10-10)", "cells_in_the_ending": 1, "outer_planes_before_relaxing": "Al₂, Zr₂ at 0.5 Å, Zr₂ at 1.3 Å, Zr₂Al₂C₂ at 2.9 Å", "on_the_relaxed_bare_face": "each element's outermost atom lies at a depth of 0.0 Å for Al, 0.5 Å for Zr and 2.9 Å for C", "bare_work_function_eV": 4.68}, "film": {"formula": "YAg", "space_group": "Pm-3m", "lattice_lengths_A": [3.61, 3.61, 3.61], "face": "(110)", "cells_in_the_ending": 1, "outer_planes_before_relaxing": "YAg, YAg at 2.6 Å", "on_the_relaxed_bare_face": "each element's outermost atom lies at a depth of 0.0 Å for Y and 0.3 Å for Ag", "note": "The lattice lengths are the unstrained crystal's, and the bare levels the strained film's.", "bare_work_function_eV": 3.49}, "fit": "8 cells of YAg(110) on 3 of Zr₅Al₃C(10-10), with [1-10] along [1-213], in 139.8 Å² and 188 atoms; the film is strained by −0.5% and −4.7% in the plane and +2.6% along its normal", "values": {"work_of_separation_J_per_m2": 2.49, "shortest_distance_across_A": 2.57, "contact_potential_eV": -1.19}, "standard_errors": {}, "definitions": {"work_of_separation_J_per_m2": "The energy to part the interface into two relaxed slabs, with the film still strained.", "shortest_distance_across_A": "The shortest distance between an atom of the substrate and one of the film.", "contact_potential_eV": "The film's work function less the substrate's, on the bare faces that join."}, "search": ["the learned potential PET-MAD, with D3's dispersion, relaxed 32 placings, and has a work of separation of 2.62 J/m² for this one", "Zr₅Al₃C ends, before relaxing and in one cell of its face, in Al₂, Zr₂ at 0.5 Å, Zr₂ at 1.3 Å, Zr₂Al₂C₂ at 2.9 Å", "YAg ends, before relaxing and in one cell of its face, in YAg, YAg at 2.6 Å"], "other_endings": [], "bonding": "shortest distance across 2.57 Å (Ag–Al, the film's atom first); contacts within 1.17 times their covalent radii and 0.7 Å of both atoms' shortest: Ag–Al 6.4 per nm² at 2.57–3.07 Å, Ag–Zr 9.3 per nm² at 2.84–3.52 Å, Y–Al 5.7 per nm² at 2.90–3.22 Å, Y–Zr 5.0 per nm² at 3.20–3.66 Å", "structure": {"cell_A": [[5.617, 8.297, 0.0], [-11.234, 8.297, 0.0], [0.0, 0.0, 40.32]], "symbols": "Al Al Zr Zr Zr Zr Zr Zr Al Al C C Zr Zr Zr Zr Al Al Al Al Zr Zr Zr Zr Zr Zr Al Al C C Zr Zr Zr Zr Al Al Al Al Zr Zr Zr Zr Zr Zr Al Al C C Zr Zr Zr Zr Al Al Al Al Zr Zr Zr Zr Zr Zr Al Al C C Zr Zr Zr Zr Al Al Al Al Zr Zr Zr Zr Zr Zr Al Al C C Zr Zr Zr Zr Al Al Al Al Zr Zr Zr Zr Zr Zr Al Al C C Zr Zr Zr Zr Al Al Y Ag Y Ag Y Ag Y Ag Y Ag Y Ag Y Ag Y Ag Y Ag Y Ag Y Ag Y Ag Y Ag Y Ag Y Ag Y Ag Y Ag Y Ag Y Ag Y Ag Y Ag Y Ag Y Ag Y Ag Y Ag Y Ag Y Ag Y Ag Y Ag Y Ag Y Ag Y Ag Y Ag Y Ag Y Ag Y Ag Y Ag Y Ag Y Ag Y Ag", "substrate_atoms": 108, "positions_from_the_learned_potential_A": [[-7.02, 5.8, 7.35], [-4.21, 10.8, 7.35], [-11.23, 8.3, 7.85], [-8.43, 8.3, 7.85], [-4.21, 13.38, 8.67], [-1.4, 11.51, 8.67], [-7.02, 6.01, 10.22], [-4.21, 10.57, 10.22], [-1.41, 9.09, 10.21], [-9.83, 7.5, 10.21], [-5.62, 12.44, 10.25], [-2.81, 12.44, 10.25], [-1.4, 11.51, 11.84], [-4.21, 13.38, 11.84], [-5.62, 8.3, 12.61], [-2.81, 8.3, 12.61], [-4.21, 10.78, 13.1], [-7.02, 5.81, 13.1], [-1.4, 9.96, 14.52], [-4.21, 14.93, 14.52], [-5.62, 12.45, 15.01], [-2.81, 12.45, 15.01], [-4.22, 9.23, 15.8], [-7.02, 7.37, 15.78], [-1.44, 10.15, 17.41], [-4.2, 14.73, 17.34], [-1.38, 13.28, 17.39], [-4.27, 11.65, 17.44], [-5.64, 8.3, 17.41], [-2.84, 8.29, 17.41], [-7.06, 7.4, 19.01], [-4.24, 9.22, 19.04], [-5.56, 12.4, 19.96], [-2.73, 12.45, 19.75], [-4.27, 14.9, 20.1], [-1.53, 9.89, 20.27], [-7.02, 14.09, 7.35], [1.4, 2.5, 7.35], [0.01, 8.3, 7.85], [2.81, 8.3, 7.85], [1.41, 5.08, 8.67], [-7.02, 11.51, 8.67], [-7.02, 14.31, 10.22], [1.41, 2.28, 10.22], [-7.02, 9.09, 10.21], [1.41, 7.5, 10.21], [0.0, 4.15, 10.25], [-8.42, 12.44, 10.25], [-7.02, 11.51, 11.84], [1.41, 5.08, 11.84], [-0.0, 0.0, 12.61], [-8.43, 8.3, 12.61], [1.4, 2.49, 13.1], [-7.02, 14.11, 13.1], [-7.02, 9.96, 14.52], [1.4, 6.63, 14.52], [0.0, 4.15, 15.01], [-8.43, 12.45, 15.01], [-9.82, 9.24, 15.77], [4.2, 7.36, 15.76], [-7.02, 10.15, 17.36], [1.39, 6.45, 17.42], [-6.94, 13.21, 17.42], [1.49, 3.35, 17.4], [5.61, 8.29, 17.33], [-8.43, 8.29, 17.36], [4.17, 7.34, 18.91], [-9.88, 9.21, 18.95], [0.08, 4.06, 19.72], [2.84, 4.46, 19.81], [1.25, 6.81, 20.33], [-7.33, 10.11, 20.11], [-1.41, 5.8, 7.35], [1.4, 10.8, 7.35], [-5.61, 8.3, 7.85], [-2.81, 8.3, 7.85], [-4.21, 5.08, 8.67], [-1.4, 3.21, 8.67], [-1.4, 6.01, 10.22], [1.41, 10.57, 10.22], [4.21, 9.09, 10.21], [-4.21, 7.5, 10.21], [0.0, 12.44, 10.25], [-2.81, 4.15, 10.25], [-1.4, 3.21, 11.84], [-4.21, 5.08, 11.84], [-0.0, 8.3, 12.61], [2.81, 8.3, 12.61], [1.4, 10.78, 13.1], [-1.4, 5.81, 13.1], [-1.4, 1.66, 14.52], [-4.21, 6.63, 14.52], [0.0, 12.45, 15.01], [-2.81, 4.15, 15.01], [1.39, 9.23, 15.78], [-1.42, 7.36, 15.8], [-1.39, 1.86, 17.38], [-4.24, 6.44, 17.39], [-1.46, 4.93, 17.44], [-4.13, 3.38, 17.41], [-0.04, 8.3, 17.4], [2.79, 8.31, 17.36], [-1.45, 7.33, 19.01], [1.37, 9.27, 18.93], [0.04, 12.36, 19.74], [-2.75, 4.09, 19.93], [-4.35, 6.59, 20.18], [-1.31, 1.54, 20.21], [-0.61, 11.56, 32.97], [-6.22, 6.37, 32.68], [-4.82, 5.33, 30.28], [-2.01, 12.59, 30.42], [-0.61, 11.55, 27.69], [-6.22, 6.37, 27.69], [-4.88, 5.44, 25.06], [-2.03, 12.62, 25.25], [-0.75, 11.46, 22.75], [-6.24, 6.13, 22.04], [-3.42, 7.41, 32.97], [-3.42, 10.52, 32.68], [-2.01, 9.48, 30.28], [-4.82, 8.44, 30.42], [-3.41, 7.4, 27.69], [-3.41, 10.51, 27.69], [-1.96, 9.45, 25.14], [-4.78, 8.43, 25.19], [-3.07, 7.7, 22.5], [-3.57, 10.73, 22.03], [-3.42, 13.63, 32.97], [-9.03, 8.44, 32.68], [-7.63, 7.4, 30.28], [-4.82, 14.67, 30.42], [-3.41, 13.63, 27.69], [-9.03, 8.44, 27.69], [-7.65, 7.46, 25.01], [-4.84, 14.66, 25.2], [-3.46, 13.67, 22.71], [-8.62, 8.17, 21.78], [-6.22, 9.48, 32.97], [-6.22, 12.59, 32.68], [-4.82, 11.55, 30.28], [-7.63, 10.52, 30.42], [-6.22, 9.48, 27.69], [-6.22, 12.59, 27.69], [-4.77, 11.47, 25.06], [-7.62, 10.56, 25.09], [-5.98, 9.2, 22.49], [-6.44, 12.33, 22.67], [5.01, 7.41, 32.97], [-0.61, 2.22, 32.68], [-10.44, 9.48, 30.28], [3.61, 8.44, 30.42], [5.01, 7.4, 27.69], [-0.61, 2.22, 27.69], [-10.46, 9.42, 25.08], [3.59, 8.46, 24.89], [-6.19, 15.72, 22.26], [-0.77, 2.41, 22.58], [2.2, 3.26, 32.97], [2.2, 6.37, 32.68], [-7.63, 13.62, 30.28], [0.8, 4.29, 30.42], [2.2, 3.25, 27.69], [2.2, 6.37, 27.69], [-7.61, 13.63, 25.11], [0.84, 4.22, 24.99], [-9.13, 11.07, 22.42], [2.4, 5.93, 22.48], [2.2, 9.48, 32.97], [-3.42, 4.3, 32.68], [-2.01, 3.25, 30.28], [0.8, 10.52, 30.42], [2.2, 9.48, 27.69], [-3.41, 4.29, 27.69], [-2.04, 3.29, 25.1], [0.85, 10.53, 25.17], [2.17, 9.54, 22.32], [-3.58, 4.45, 22.61], [-0.61, 5.33, 32.97], [-0.61, 8.44, 32.68], [0.8, 7.4, 30.28], [-2.01, 6.37, 30.42], [-0.61, 5.33, 27.69], [-0.61, 8.44, 27.69], [0.81, 7.41, 24.97], [-2.04, 6.34, 25.13], [-0.6, 5.39, 22.51], [-0.33, 8.31, 21.94]], "relaxed_positions_A": [[-7.02, 5.8, 7.35], [-4.21, 10.8, 7.35], [-11.23, 8.3, 7.85], [-8.43, 8.3, 7.85], [-4.21, 13.38, 8.67], [-1.4, 11.51, 8.67], [-7.02, 6.01, 10.22], [-4.21, 10.57, 10.22], [-1.41, 9.09, 10.21], [-9.83, 7.5, 10.21], [-5.62, 12.44, 10.25], [-2.81, 12.44, 10.25], [-1.4, 11.51, 11.84], [-4.21, 13.38, 11.84], [-5.62, 8.3, 12.61], [-2.81, 8.3, 12.61], [-4.21, 10.78, 13.1], [-7.02, 5.81, 13.1], [-1.4, 9.96, 14.52], [-4.21, 14.93, 14.52], [-5.62, 12.45, 15.01], [-2.81, 12.45, 15.01], [-4.22, 9.22, 15.82], [-7.01, 7.37, 15.8], [-1.43, 10.15, 17.43], [-4.19, 14.72, 17.35], [-1.38, 13.28, 17.4], [-4.26, 11.64, 17.46], [-5.64, 8.29, 17.44], [-2.83, 8.28, 17.44], [-7.06, 7.38, 19.02], [-4.23, 9.21, 19.04], [-5.56, 12.39, 19.98], [-2.7, 12.5, 19.75], [-4.35, 14.91, 20.14], [-1.56, 9.91, 20.31], [-7.02, 14.09, 7.35], [1.4, 2.5, 7.35], [0.01, 8.3, 7.85], [2.81, 8.3, 7.85], [1.41, 5.08, 8.67], [-7.02, 11.51, 8.67], [-7.02, 14.31, 10.22], [1.41, 2.28, 10.22], [-7.02, 9.09, 10.21], [1.41, 7.5, 10.21], [0.0, 4.15, 10.25], [-8.42, 12.44, 10.25], [-7.02, 11.51, 11.84], [1.41, 5.08, 11.84], [0.0, 0.0, 12.61], [-8.43, 8.3, 12.61], [1.4, 2.49, 13.1], [-7.02, 14.11, 13.1], [-7.02, 9.96, 14.52], [1.4, 6.63, 14.52], [0.0, 4.15, 15.01], [-8.43, 12.45, 15.01], [-9.82, 9.23, 15.77], [4.21, 7.35, 15.77], [-7.02, 10.16, 17.38], [1.4, 6.43, 17.42], [-6.93, 13.2, 17.42], [1.46, 3.33, 17.39], [5.61, 8.28, 17.35], [-8.43, 8.3, 17.4], [4.19, 7.33, 18.9], [-9.88, 9.22, 18.95], [0.1, 4.04, 19.75], [2.82, 4.39, 19.78], [1.35, 6.78, 20.36], [-7.32, 10.09, 20.15], [-1.41, 5.8, 7.35], [1.4, 10.8, 7.35], [-5.61, 8.3, 7.85], [-2.81, 8.3, 7.85], [-4.21, 5.08, 8.67], [-1.4, 3.21, 8.67], [-1.4, 6.01, 10.22], [1.41, 10.57, 10.22], [4.21, 9.09, 10.21], [-4.21, 7.5, 10.21], [0.0, 12.44, 10.25], [-2.81, 4.15, 10.25], [-1.4, 3.21, 11.84], [-4.21, 5.08, 11.84], [0.0, 8.3, 12.61], [2.81, 8.3, 12.61], [1.4, 10.78, 13.1], [-1.4, 5.81, 13.1], [-1.4, 1.66, 14.52], [-4.21, 6.63, 14.52], [0.0, 12.45, 15.01], [-2.81, 4.15, 15.01], [1.39, 9.23, 15.79], [-1.41, 7.36, 15.82], [-1.38, 1.86, 17.38], [-4.23, 6.42, 17.41], [-1.43, 4.93, 17.44], [-4.15, 3.35, 17.41], [-0.02, 8.29, 17.45], [2.8, 8.31, 17.38], [-1.42, 7.31, 19.02], [1.39, 9.28, 18.95], [0.03, 12.33, 19.76], [-2.73, 4.08, 19.9], [-4.32, 6.56, 20.25], [-1.31, 1.52, 20.23], [-0.64, 11.59, 33.02], [-6.26, 6.41, 32.73], [-4.85, 5.36, 30.32], [-2.04, 12.63, 30.47], [-0.64, 11.59, 27.74], [-6.25, 6.4, 27.74], [-4.89, 5.48, 25.08], [-2.04, 12.7, 25.33], [-0.8, 11.47, 22.82], [-6.25, 6.14, 22.05], [-3.45, 7.44, 33.02], [-3.45, 10.55, 32.73], [-2.04, 9.51, 30.32], [-4.85, 8.48, 30.47], [-3.45, 7.44, 27.74], [-3.45, 10.55, 27.74], [-2.0, 9.5, 25.23], [-4.8, 8.45, 25.29], [-3.03, 7.81, 22.55], [-3.62, 10.8, 22.0], [-3.45, 13.67, 33.02], [-9.07, 8.48, 32.73], [-7.66, 7.44, 30.32], [-4.85, 14.7, 30.47], [-3.45, 13.66, 27.74], [-9.06, 8.48, 27.74], [-7.67, 7.52, 25.04], [-4.84, 14.66, 25.29], [-3.48, 13.72, 22.77], [-8.61, 8.17, 21.74], [-6.26, 9.52, 33.02], [-6.26, 12.63, 32.73], [-4.85, 11.59, 30.32], [-7.66, 10.55, 30.47], [-6.25, 9.51, 27.74], [-6.25, 12.63, 27.74], [-4.8, 11.49, 25.08], [-7.66, 10.6, 25.18], [-5.97, 9.22, 22.57], [-6.46, 12.34, 22.69], [4.98, 7.44, 33.02], [-0.64, 2.26, 32.73], [-10.47, 9.51, 30.32], [3.57, 8.48, 30.47], [4.98, 7.44, 27.74], [-0.64, 2.25, 27.74], [-10.55, 9.42, 25.14], [3.51, 8.55, 25.03], [-6.32, 15.72, 22.28], [-0.76, 2.43, 22.57], [2.17, 3.3, 33.02], [2.17, 6.41, 32.73], [-7.66, 13.66, 30.32], [0.77, 4.33, 30.47], [2.17, 3.29, 27.74], [2.17, 6.4, 27.74], [-7.61, 13.68, 25.16], [0.84, 4.25, 25.02], [-9.12, 11.03, 22.52], [2.32, 5.78, 22.53], [2.17, 9.52, 33.02], [-3.45, 4.33, 32.73], [-2.04, 3.29, 30.32], [0.77, 10.55, 30.47], [2.17, 9.51, 27.74], [-3.45, 4.33, 27.74], [-2.07, 3.35, 25.11], [0.83, 10.56, 25.25], [2.12, 9.64, 22.35], [-3.68, 4.61, 22.52], [-0.64, 5.37, 33.02], [-0.64, 8.48, 32.73], [0.77, 7.44, 30.32], [-2.04, 6.41, 30.47], [-0.64, 5.37, 27.74], [-0.64, 8.48, 27.74], [0.78, 7.45, 24.97], [-2.06, 6.39, 25.21], [-0.66, 5.39, 22.56], [-0.27, 8.28, 21.81]], "largest_force_eV_per_A": 0.058}, "run_times": ["structure search with the learned potential PET-MAD and D3 (188 atoms): 260 s on 16 vCPUs (AMD EPYC).", "r²SCAN+rVV10 relaxation of a slab in our DFT code, 3 runs (80 to 188 atoms): 85 to 471 s each on 16 vCPUs (AMD EPYC, Intel Xeon).", "r²SCAN+rVV10 single point of a slab in our DFT code, 3 runs (80 to 188 atoms): 63 to 319 s each on 16 vCPUs (AMD EPYC)."]}